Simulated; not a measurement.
{"formula": "KTlNbCl6", "space_group": "P-31c", "property": "relaxed structure and formation energy", "method": {"name": "r²SCAN+rVV10", "program": "our DFT code"}, "notes": ["A learned potential took the relaxation's first steps, and DFT finished it. No distortion of lower symmetry was looked for, except any that an order of spins or orbitals brings, so the crystal may be unstable against one.", "The values with spin–orbit coupling rest on a further run, with no atom moved and the spins started along c. All the others leave it out. In our tests on six compounds, our DFT code and VASP differed by 0.01 eV per atom on average in the coupling's effect on the formation energy.", "The hull is built from a list of measured and predicted phases of these elements, in the same method. Most of those were relaxed by a learned potential and then loosely by DFT, which in a few left the potential's cell as it was.", "In our tests the cohesive energies of 22 transition metals missed by 0.4 eV per atom on average, and a compound carries its elements' errors in proportion.", "Without spin–orbit coupling, which lowers free atoms of Tl, Pb, Bi and Po, the cohesive energy is too high.", "The formation energy is relative to bcc K, hcp Tl, bcc Nb and Cl₂ molecules.", "Our list of phases has no other structure of this formula, so none was compared.", "Without a U, the gap in r²SCAN+rVV10 of a compound with moments on an open d shell can be several times too narrow.", "r²SCAN+rVV10 can choose the wrong magnetic order, or give one to a crystal that really has none."], "caution": "Some of these results are doubtful; see the notes after them.", "values": {"formation_energy_eV_per_atom": -1.663, "energy_above_hull_meV_per_atom": 65, "cohesive_energy_eV_per_atom": 3.65, "band_gap_eV": 0.36, "gap_is_direct": false, "least_direct_gap_eV": 0.46, "density_g_per_cm3": 3.35, "volume_Å3_per_atom": 30.25, "magnetic_order": "ferromagnetic", "kind_of_order_is_decided_in_this_method": false, "net_moment_μB_per_formula_unit": 1.0, "formation_energy_with_spin_orbit_eV_per_atom": -1.642, "band_gap_with_spin_orbit_eV": 0.36, "dimensions_of_bonding": 3, "is_polar": false, "nearest_neighbours_Å": {"Nb–Cl": 2.42, "K–Cl": 3.11, "Tl–Cl": 3.15}, "neighbours": {"K": "6 Cl at 3.11 Å [KCl₆ octahedron, angles 79 to 101°]", "Tl": "6 Cl at 3.15 Å", "Nb": "6 Cl at 2.42 Å [NbCl₆ octahedron]", "Cl": "1 Nb at 2.42 Å, 1 K at 3.11 Å and 1 Tl at 3.15 Å"}, "lowest_mixture_of_other_formulas": [{"formula": "K2NbCl6", "space_group": "P4/mnc", "share_of_atoms": 0.5, "formation_energy_eV_per_atom": -1.969, "structure_is_from": "the Materials Project"}, {"formula": "Tl2NbCl6", "space_group": "I4/mmm", "share_of_atoms": 0.5, "formation_energy_eV_per_atom": -1.486, "structure_is_from": "Alexandria"}], "energy_above_that_mixture_meV_per_atom": 65}, "structure": {"cell": {"a": 7.503, "c": 11.17}, "sites": [["K", "2b", 0, 0, 0], ["Tl", "2c", "1/3", "2/3", 0.25], ["Nb", "2d", "2/3", "1/3", 0.25], ["Cl", "12i", 0.0719, 0.4006, 0.6246]], "relaxed_in": "r²SCAN+rVV10", "before_relaxation": {"source": "a calculated one from the Alexandria database", "space_group": "P-31c", "cell": {"a": 7.575, "c": 12.157}, "sites": [["K", "2b", 0, 0, 0], ["Tl", "2c", "1/3", "2/3", 0.25], ["Nb", "2d", "2/3", "1/3", 0.25], ["Cl", "12i", 0.0717, 0.4015, 0.6339]]}}, "notes_on_the_results": {"notes": ["Through its 6 Cl, Tl shares edges with 3 Nb. Through its 6 Cl, Nb shares edges with 3 Tl. That count leaves out K.", "The magnetic order is undecided, since the lowest states are too close to rank with confidence.", "The gap depends on the order: in r²SCAN+rVV10 and on the same k-points, another state, with opposed spins and no net moment, has a gap that is 0.09 eV wider.", "A distortion to a lower symmetry strains the crystal by up to 0.3% and shifts atoms by up to 0.06 Å, which is averaged out in the structure that is given. Before that averaging, Nb has 6 Cl (2 at 2.41, 2 at 2.42 and 2 at 2.44 Å).", "The band gap is indirect, from L to Γ. Both edges of the gap belong to the majority spin. The least direct gap within one spin lies at a point near k = (0.45, 0, 0.5). Here k is in the reciprocal axes of the conventional cell.", "Spin–orbit coupling changes the gap by at most a third, and on average narrows the direct gaps by under a third of the least one, so the bands are taken not to be inverted by it."], "on_the_method": {"known_error": "On compounds with a large volume per atom in our tests, it missed measured formation enthalpies by 0.06 eV per atom and volumes by 1.7% on average. Its competing phases and elements may have used any of our builds. Put on one zero, their energies agreed within 0.13 meV per atom in nine of ten, but about one magnetic run in fifty ended in another state."}}, "run_times": {"relaxation_and_ground_state": ["The learned potential PET-MAD, first guess at the structure, which DFT may not use (18 atoms): 16 s on 4 vCPUs (AMD EPYC).", "Our DFT code, r²SCAN+rVV10 single point, 2 runs (18 atoms, spin-polarised): 72 s (24 k-points, light settings) and 2.1 min (18 k-points) on 4 vCPUs (Intel Xeon).", "Our DFT code, r²SCAN+rVV10 single point, 6 runs (spin-polarised, light settings): from 16 s (18 atoms, 4×4×4 k-mesh) to 61 s (18 atoms, 48 k-points) on 16 vCPUs (Intel Xeon), summing to 3.2 min.", "Our DFT code, r²SCAN+rVV10 relaxation, 2 runs (18 atoms, spin-polarised): 2.2 min (245 k-points, 2 steps) and 3.2 min (81 k-points, 6 steps) on 16 vCPUs (Intel Xeon).", "Our DFT code, r²SCAN+rVV10 single point (18 atoms, 48 k-points, light settings): 17 s on 4 vCPUs (Intel Xeon).", "Our DFT code, r²SCAN+rVV10 single point, 15 runs (spin-polarised): from 6 s (18 atoms, 24 k-points, light settings) to 72 s (36 atoms, 32 k-points, light settings) on 16 vCPUs, summing to 6.6 min.", "Our DFT code, r²SCAN+rVV10 relaxation, 3 runs (spin-polarised): from 44 s (18 atoms, 45 k-points, 8 steps) to 2.2 min (36 atoms, 24 k-points, 7 steps) on 16 vCPUs (Intel Xeon), summing to 4.4 min.", "Our DFT code, r²SCAN+rVV10 single point with band energies, 4 runs (18 atoms, spin-polarised): from 15 s (24 k-points, bands at 14 k-points) to 49 s (75 k-points, bands at 110 k-points) on 16 vCPUs (Intel Xeon), summing to 2.4 min.", "Our DFT code, r²SCAN+rVV10+SOC single point with band energies, 2 runs (18 atoms, 24 k-points): 60 s (bands at 14 k-points) and 69 s (with a search for the band edges over many further k-points) on 16 vCPUs (Intel Xeon).", "Together these used 6.7 vCPU-hours."]}}